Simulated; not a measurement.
{"material": "amorphous SiO₂/largely crystalline HfO₂ with an oxide layer of 75% Nb and 25% Be", "family": "dipole layers between amorphous silica and largely crystalline hafnia", "design": {"dopant": "Nb", "codopant": "Be", "share": 25}, "added_cations_1e14_per_cm2": {"Be": 1.81, "Nb": 5.44}, "method": "Learned potentials made this structure. NEP89 quenched the two films, and PET-MAD relaxed them, and then, with every mass set to 25 u, melted the middle of the stack at 5000 K, held it at 3200 K for 4.5 ps, cooled it to 1400 K in 9 ps and then to 100 K, and relaxed it. r²SCAN at 500 eV (PAW, Γ point, dipole correction) then relaxed it for up to 12 steps, towards 0.12 eV/Å. Atoms tagged 0 stayed where the potentials put them, and those tagged 2 moved as one body. The undoped stacks' and crystalline oxides' values were calculated beforehand in the DFT code, with the same PAW files. A threshold shift is the vacuum step of a blank, which is the same stack with a layer of HfO₂, less this stack's.", "check_against_measurements": "This method missed its check: for six elements, differences between mean shifts were 0.32 V off, where 0.25 was allowed and predicting no change gives 0.44. That supports a large change's direction, and not its size. The other quantities are unchecked. No measured shift was compared for Be. No measured shift was compared for Nb.", "limits": "There is no silicon channel, gate metal or fixed charge, and the layer was put at the interface by hand. The potentials have no explicit long-range electrostatics. PET-MAD's energies favour large dipoles more than r²SCAN's do, so it probably exaggerates differences between layers. The slab's free faces can set its gap. The melt's height is fixed by an assumed volume for each oxide, which the added thickness mostly repeats.", "note": "This is one small glass. Its step scatters from glass to glass by 0.6 to 1.2 V, depending on the layer, so only the mean of many is a prediction. A state's shares are as the DFT code divides it among the atoms, and another division would give other shares.", "zero_of_the_shifts": "The blank only adds HfO₂ to HfO₂, which should shift nothing, yet its vacuum step lies 0.26 ± 0.05 V from that of the stack with no layer, for an unknown cause. So the zero of these shifts is unsure by about that much, and those from the blank were mostly more negative than the measured ones. This layer's mean shift is negative from the blank and positive from the stack with no layer, so the calculation doesn't show which way it moves a threshold.", "threshold_shift_of_all_cells_V": {"mean": -0.161, "standard_error": 0.064, "cells": 128, "mean_from_the_stack_with_no_layer": 0.104}, "r2SCAN": {"vacuum_step_hafnia_less_silica_eV": -1.144, "slab_gap_eV": 3.368, "highest_filled_state_shares": {"O": 0.93, "Si": 0.0, "Hf": 0.05, "Be": 0.0, "Nb": 0.02}, "lowest_empty_state_shares": {"O": 0.34, "Si": 0.0, "Hf": 0.04, "Be": 0.0, "Nb": 0.62}, "threshold_shift_V": -0.252, "largest_force_left_eV_per_angstrom": 0.1, "dopants": {"Be": {"effective_coordination_number": 3.42, "oxygen_bond_angstrom": 1.588, "share_of_its_oxygens_on_Si": 0.14, "share_of_its_oxygens_on_Hf": 0.71}, "Nb": {"effective_coordination_number": 4.44, "oxygen_bond_angstrom": 1.908, "share_of_its_oxygens_on_Si": 0.12, "share_of_its_oxygens_on_Hf": 0.72}}, "Si_O_Si_bridges": 45, "oxygens_on_one_Si": 6, "O_O_bonds": 0}, "structure_from_the_learned_potentials": {"cell_angstrom": [10.5, 10.5, 29.0], "elements": "O O Si O Si O O O O O Si Si O O O O O O O Si O O Si O O O O O Si O O O O Si O Si O Si O O Si O O O Si O O O Si O Si Si Si Si Si O O O O O O O O O Si Si Si Si O Si O Si O O O Hf O O O O O O O Hf Hf O O O O O Hf Hf O O O O O O Hf Hf O O Hf O Hf O O Hf Hf O Hf Hf O O Hf O Hf O O Hf O O O O O O Hf O Hf O O Hf O O O Hf O Hf Hf O O Hf Hf O O O Be O Nb O Be O O O O Nb Nb O O O Nb O O O Nb Nb O O O", "tags": "1110110010000111110001001100101010111010100110110100000000110000011111112122121211122221112122111121111112211221122212222121222211221112112221121111111111111111111111111", "positions_angstrom": [[2.201, 3.62, 11.857], [10.207, 4.685, 9.358], [2.277, 0.531, 9.341], [2.556, 7.418, 8.561], [9.423, 1.202, 12.14], [4.672, 2.839, 11.291], [2.048, 0.667, 7.734], [3.734, 3.728, 5.8], [1.696, 9.547, 9.678], [0.396, 8.59, 7.516], [4.088, 7.032, 8.21], [5.14, 9.681, 6.681], [4.251, 5.845, 7.123], [8.225, 1.364, 13.19], [5.044, 0.229, 11.769], [6.917, 3.888, 12.281], [0.089, 7.352, 9.725], [0.759, 5.713, 11.548], [7.866, 5.01, 7.411], [4.957, 4.532, 6.485], [5.914, 10.472, 7.883], [8.31, 10.462, 8.981], [1.022, 4.642, 8.374], [4.654, 8.32, 7.42], [6.447, 1.478, 10.053], [6.486, 9.062, 10.159], [7.579, 8.41, 7.712], [7.849, 2.363, 8.15], [5.356, 3.483, 12.646], [9.134, 9.117, 5.639], [8.753, 3.21, 17.8], [1.551, 3.405, 7.462], [7.072, 4.338, 9.758], [1.189, 8.236, 8.864], [6.459, 8.894, 12.92], [10.113, 5.948, 10.428], [4.424, 8.234, 11.454], [7.139, 3.821, 8.23], [3.379, 5.93, 11.534], [9.204, 5.132, 5.268], [2.14, 5.014, 11.09], [6.347, 9.361, 5.606], [3.873, 10.435, 6.008], [2.223, 4.869, 9.459], [5.687, 9.248, 11.564], [7.524, 7.031, 5.525], [6.124, 6.176, 11.578], [1.561, 1.499, 10.439], [2.306, 0.413, 6.15], [3.856, 0.879, 9.569], [7.704, 5.474, 5.863], [7.001, 9.549, 8.706], [0.225, 5.644, 5.656], [2.143, 3.384, 5.92], [7.676, 8.526, 6.086], [5.615, 3.677, 7.701], [6.231, 4.824, 5.456], [2.024, 1.841, 5.417], [4.921, 6.578, 9.466], [8.989, 1.759, 10.672], [0.423, 7.21, 5.2], [0.58, 5.734, 7.25], [1.295, 9.807, 5.484], [1.266, 4.502, 5.091], [0.193, 8.676, 5.924], [4.699, 6.703, 11.053], [7.243, 5.063, 11.183], [7.952, 1.442, 9.486], [8.669, 5.853, 11.154], [4.964, 1.394, 10.627], [2.625, 1.343, 13.024], [1.665, 2.119, 11.956], [9.198, 6.856, 22.074], [7.557, 6.205, 16.82], [7.448, 9.609, 23.848], [5.701, 8.32, 23.468], [1.981, 0.668, 18.463], [2.203, 4.336, 21.884], [4.014, 0.301, 20.258], [3.952, 1.926, 23.907], [9.437, 5.551, 18.267], [7.275, 3.582, 15.352], [2.121, 5.706, 18.369], [9.204, 3.078, 23.472], [0.45, 0.492, 22.374], [5.706, 4.328, 21.888], [0.454, 1.926, 23.901], [4.845, 10.189, 17.977], [9.604, 0.66, 18.482], [5.643, 0.262, 14.888], [9.199, 8.321, 23.466], [9.106, 9.539, 19.696], [3.946, 9.61, 23.842], [7.45, 7.169, 23.895], [3.65, 3.002, 19.374], [9.136, 8.073, 18.026], [3.717, 8.214, 19.72], [7.601, 8.132, 20.07], [7.45, 5.737, 22.368], [7.088, 1.751, 14.684], [5.827, 7.722, 18.45], [0.714, 8.267, 19.452], [4.086, 6.642, 18.55], [7.448, 9.884, 18.222], [2.29, 9.672, 19.83], [3.947, 7.171, 23.894], [3.95, 4.366, 23.84], [9.265, 4.044, 19.724], [3.891, 1.342, 18.086], [0.446, 9.612, 23.839], [3.948, 5.739, 22.368], [5.623, 3.808, 19.723], [7.538, 2.949, 19.971], [7.454, 1.924, 23.909], [3.951, 0.492, 22.38], [0.452, 4.367, 23.836], [2.103, 4.235, 19.836], [5.704, 9.579, 21.89], [2.201, 6.859, 22.07], [5.704, 3.074, 23.475], [2.203, 1.606, 22.086], [5.309, 2.247, 13.705], [5.7, 6.853, 22.078], [0.405, 5.464, 20.249], [2.198, 9.582, 21.884], [9.202, 4.331, 21.885], [2.203, 3.078, 23.47], [5.703, 1.603, 22.093], [5.449, 8.718, 14.619], [3.476, 9.609, 14.728], [9.201, 1.607, 22.088], [7.452, 0.49, 22.381], [6.743, 8.548, 15.983], [4.608, 4.621, 13.385], [3.911, 5.385, 20.264], [2.199, 8.323, 23.464], [0.466, 0.182, 20.356], [5.782, 9.457, 19.601], [0.449, 5.741, 22.362], [7.455, 4.365, 23.843], [9.194, 9.582, 21.888], [7.688, 1.491, 18.372], [8.433, 9.374, 16.454], [0.451, 7.171, 23.89], [1.293, 8.152, 13.952], [9.924, 4.831, 15.458], [0.512, 1.238, 19.072], [3.457, 1.7, 16.082], [0.429, 6.79, 18.313], [0.53, 2.889, 19.507], [3.82, 5.654, 14.012], [2.449, 5.59, 14.816], [5.773, 2.287, 18.259], [7.419, 0.33, 20.287], [3.532, 7.505, 16.825], [3.837, 0.918, 14.476], [8.504, 4.58, 16.387], [9.887, 10.137, 12.288], [10.175, 10.216, 15.428], [0.179, 2.119, 12.573], [7.431, 6.732, 18.661], [7.859, 0.893, 16.298], [5.694, 5.267, 18.41], [8.876, 8.194, 14.615], [10.218, 9.171, 13.952], [2.453, 7.321, 15.277], [4.227, 7.138, 14.249], [7.601, 5.488, 20.135], [0.901, 7.335, 16.638]]}, "structure_after_r2SCAN": {"cell_angstrom": [10.5, 10.5, 29.0], "elements": "O O Si O Si O O O O O Si Si O O O O O O O Si O O Si O O O O O Si O O O O Si O Si O Si O O Si O O O Si O O O Si O Si Si Si Si Si O O O O O O O O O Si Si Si Si O Si O Si O O O Hf O O O O O O O Hf Hf O O O O O Hf Hf O O O O O O Hf Hf O O Hf O Hf O O Hf Hf O Hf Hf O O Hf O Hf O O Hf O O O O O O Hf O Hf O O Hf O O O Hf O Hf Hf O O Hf Hf O O O Be O Nb O Be O O O O Nb Nb O O O Nb O O O Nb Nb O O O", "tags": "1110110010000111110001001100101010111010100110110100000000110000011111112122121211122221112122111121111112211221122212222121222211221112112221121111111111111111111111111", "positions_angstrom": [[2.282, 3.605, 11.861], [10.209, 4.67, 9.355], [2.329, 0.509, 9.342], [2.556, 7.418, 8.561], [9.554, 1.162, 12.083], [4.737, 2.773, 11.315], [2.048, 0.667, 7.734], [3.734, 3.728, 5.8], [1.707, 9.543, 9.675], [0.396, 8.59, 7.516], [4.088, 7.032, 8.21], [5.14, 9.681, 6.681], [4.251, 5.845, 7.123], [8.348, 1.274, 13.135], [5.119, 0.186, 11.818], [6.994, 3.862, 12.272], [0.114, 7.336, 9.734], [0.77, 5.665, 11.551], [7.866, 5.01, 7.411], [4.957, 4.532, 6.485], [5.914, 10.472, 7.883], [8.325, 10.45, 8.962], [1.022, 4.642, 8.374], [4.654, 8.32, 7.42], [6.514, 1.429, 10.09], [6.496, 9.041, 10.149], [7.579, 8.41, 7.712], [7.849, 2.363, 8.15], [5.448, 3.424, 12.649], [9.134, 9.117, 5.639], [9.071, 3.137, 17.769], [1.551, 3.405, 7.462], [7.087, 4.328, 9.758], [1.189, 8.236, 8.864], [6.611, 8.842, 12.89], [10.136, 5.93, 10.427], [4.485, 8.21, 11.51], [7.139, 3.821, 8.23], [3.398, 5.928, 11.528], [9.204, 5.132, 5.268], [2.169, 4.994, 11.099], [6.347, 9.361, 5.606], [3.873, 10.435, 6.008], [2.223, 4.862, 9.461], [5.76, 9.204, 11.587], [7.524, 7.031, 5.525], [6.146, 6.138, 11.571], [1.667, 1.488, 10.459], [2.306, 0.413, 6.15], [3.922, 0.794, 9.591], [7.704, 5.474, 5.863], [7.001, 9.549, 8.706], [0.225, 5.644, 5.656], [2.143, 3.384, 5.92], [7.676, 8.526, 6.086], [5.615, 3.677, 7.701], [6.231, 4.824, 5.456], [2.024, 1.841, 5.417], [4.927, 6.596, 9.471], [9.086, 1.744, 10.63], [0.423, 7.21, 5.2], [0.58, 5.734, 7.25], [1.295, 9.807, 5.484], [1.266, 4.502, 5.091], [0.193, 8.676, 5.924], [4.725, 6.687, 11.062], [7.28, 5.048, 11.18], [8.004, 1.433, 9.478], [8.69, 5.854, 11.146], [5.026, 1.33, 10.652], [2.756, 1.322, 13.054], [1.783, 2.095, 11.984], [9.534, 6.734, 22.044], [7.91, 6.148, 16.786], [7.784, 9.487, 23.817], [6.037, 8.198, 23.438], [2.304, 0.572, 18.44], [2.538, 4.214, 21.854], [4.344, 0.197, 20.226], [4.288, 1.804, 23.876], [9.767, 5.473, 18.25], [7.64, 3.524, 15.289], [2.446, 5.619, 18.326], [9.54, 2.955, 23.442], [0.786, 0.37, 22.343], [6.042, 4.206, 21.857], [0.79, 1.804, 23.871], [5.154, 10.11, 17.94], [9.92, 0.584, 18.447], [5.849, 0.201, 14.86], [9.535, 8.199, 23.436], [9.425, 9.46, 19.664], [4.281, 9.488, 23.812], [7.785, 7.046, 23.864], [3.975, 2.906, 19.35], [9.467, 8.014, 18.001], [4.044, 8.118, 19.688], [7.935, 8.036, 20.036], [7.786, 5.615, 22.337], [7.297, 1.703, 14.669], [6.153, 7.645, 18.419], [1.063, 8.142, 19.458], [4.413, 6.567, 18.503], [7.76, 9.805, 18.184], [2.622, 9.577, 19.804], [4.283, 7.048, 23.863], [4.286, 4.244, 23.809], [9.601, 3.94, 19.69], [4.204, 1.262, 18.056], [0.782, 9.49, 23.808], [4.284, 5.617, 22.337], [5.953, 3.728, 19.682], [7.866, 2.85, 19.938], [7.79, 1.802, 23.878], [4.286, 0.37, 22.35], [0.788, 4.245, 23.805], [2.438, 4.144, 19.801], [6.04, 9.457, 21.859], [2.537, 6.737, 22.04], [6.04, 2.952, 23.444], [2.539, 1.484, 22.055], [5.482, 2.21, 13.735], [6.036, 6.731, 22.047], [0.739, 5.356, 20.222], [2.533, 9.46, 21.854], [9.538, 4.209, 21.854], [2.539, 2.956, 23.44], [6.039, 1.481, 22.062], [5.712, 8.663, 14.647], [3.689, 9.526, 14.749], [9.537, 1.485, 22.058], [7.788, 0.367, 22.35], [7.066, 8.501, 15.947], [4.646, 4.538, 13.361], [4.248, 5.282, 20.222], [2.535, 8.2, 23.433], [0.788, 0.08, 20.318], [6.098, 9.368, 19.565], [0.785, 5.619, 22.332], [7.79, 4.243, 23.812], [9.53, 9.46, 21.857], [7.998, 1.411, 18.327], [8.756, 9.317, 16.415], [0.786, 7.049, 23.859], [1.551, 8.174, 13.912], [10.286, 4.807, 15.482], [0.839, 1.144, 19.043], [3.697, 1.634, 16.062], [0.762, 6.715, 18.282], [0.865, 2.788, 19.48], [4.007, 5.634, 14.047], [2.647, 5.655, 14.83], [6.089, 2.218, 18.211], [7.744, 0.227, 20.253], [3.861, 7.471, 16.81], [4.031, 0.848, 14.457], [8.845, 4.519, 16.363], [10.06, 10.112, 12.191], [10.444, 10.21, 15.351], [0.283, 2.092, 12.57], [7.753, 6.647, 18.634], [8.113, 0.822, 16.248], [6.035, 5.189, 18.365], [9.158, 8.176, 14.545], [10.473, 9.176, 13.864], [2.73, 7.392, 15.262], [4.514, 7.08, 14.244], [7.922, 5.384, 20.098], [1.234, 7.366, 16.64]]}, "run_times": ["melt and quench of 2 cells with the learned potential PET-MAD, 64 runs (169 atoms): 3,645 to 6,798 s each on 4 vCPUs (AMD EPYC).", "r²SCAN relaxation, 128 runs (169 atoms): 113 to 1,267 s each on 16 vCPUs (AMD EPYC, Intel Xeon).", "HSE06 single point, 4 runs (169 atoms): 490 to 841 s each on 16 vCPUs (AMD EPYC, Intel Xeon)."]}